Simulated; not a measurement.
{"formula": "Li4NBr", "space_group": "R-3m", "property": "refractive index and optical absorption", "method": {"name": "r²SCAN by independent particles, moved to HSE06's gap, without excitons, local fields, phonons or spin–orbit coupling", "program": "dft", "known_error": "In our tests on 54 crystals with direct gaps over 1.2 eV, it missed the refractive index measured below the gap by 3% on average, while Abbe numbers were about a quarter too high, and absorption near the edge was often only half the measured."}, "notes": ["The onsets share the error of HSE06's gap. In our tests on 150 semiconductors to which it gave 1 to 4 eV, HSE06 missed the measured gap by 0.3 eV on average, and was up to about 1 eV too narrow in ionic ones.", "The remaining notes are on the crystal's structure and ground state.", "The gap in r²SCAN is typically 20 to 30% too narrow, by our tests."], "structure": {"cell": {"a": 3.711, "c": 20.538}, "sites": [["Li", "6c", 0, 0, 0.0925], ["Li", "6c", 0, 0, 0.3423], ["N", "3a", 0, 0, 0], ["Br", "3b", 0, 0, 0.5]], "relaxed_in": "r²SCAN", "starting_structure": "a calculated one, made by putting other elements into a structure from the Materials Project or the Crystallography Open Database and relaxing it with the learned potential PET-OMat"}, "values": {"refractive_index_at_long_wavelengths": 1.96, "electronic_permittivity": 3.85, "refractive_index_at_589_nm": 2.06, "refractive_index_at_589_nm_by_polarisation": {"across c": 2.03, "along c": 2.1}, "birefringence_at_long_wavelengths": 0.065, "birefringence_at_589_nm": 0.064, "abbe_number": 13, "onset_of_direct_absorption_at_1_per_μm_eV": 2.98, "onset_above_band_gap_eV": 0.2, "onset_of_direct_absorption_at_10_per_μm_eV": 3.78, "direct_absorption_at_589_nm_per_μm": 0, "efficiency_of_an_ideal_solar_cell_0.5_μm_thick_by_direct_absorption_percent": 4.3}, "ground_state": {"method": "r²SCAN", "program": "dft", "energy_above_hull_meV_per_atom": 9, "magnetic_order": "none"}, "notes_on_the_results": {"notes": ["Every transition is moved up by 0.50 eV, which makes the least direct gap 2.93 eV, as in HSE06. The band gap in HSE06 is 2.77 eV, and without phonons nothing is absorbed between the two.", "The transition across r²SCAN's least direct gap, at Γ, is allowed: its Kane energy 2|p|²/m is 2.11 eV, as a mean over polarisations (3.2 across c and 0.00 along c). That is summed over the 2 transitions within about 0.03 eV of the lowest.", "Some polarisation reaches 1 per μm at 2.95 eV, and at 3.80 eV all of them do, a spread of 0.85 eV. By axis, it is first reached at 2.95 eV across c and 3.80 eV along c.", "Up to 10 eV, the mean ε₂, smoothed by 0.1 eV, has peaks of 5.0 at 5.1 eV and 4.8 at 8.8 eV.", "Sunlight (AM1.5G) offers 3.3 mA/cm² above the band gap of 2.77 eV, of which a film 500 nm thick on a mirror, with no reflection at its front, absorbs 1.9 by direct transitions. With only the radiative loss of a perfect absorber with that gap, a film's efficiency would be 4.3%."]}, "run_times": {"this_property": ["HSE06 single point with band energies (6 atoms, 108 k-points, bands at 2 k-points): 7 s on 16 vCPUs (Intel Xeon).", "r²SCAN single point with independent-particle optics (6 atoms, 242 k-points, 121-point k-mesh for the optics, 31 bands, k·p interpolation between the k-points): 16 s on 4 vCPUs (Intel Xeon).", "r²SCAN single point with independent-particle optics (6 atoms, 242 k-points, 1 k-point for the optics, 10 empty bands): 6 s on 4 vCPUs (Intel Xeon).", "Together these used 3.3 vCPU-minutes."]}}